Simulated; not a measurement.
{"formula": "SrPt2InGe", "space_group": "P2_1/m", "property": "plasma frequency and Fermi velocity", "method": {"name": "r²SCAN", "program": "The DFT code and BoltzTraP2 26.3.1", "known_error": "In our tests on 28 metals, its plasma frequencies missed the measured ones by 13% in the median and were mostly too high, most of all in the magnets Fe and FeSn, at 1.7 and 2.6 times the measured."}, "notes": ["BoltzTraP2 interpolated the bands from 1901 irreducible k-points. The sums over the Fermi surface are at 300 K, without spin–orbit coupling. The plasma frequency is Drude's, unscreened. All electrons are taken to have one mean free path λ, which isn't calculated. Correlations that make electrons heavier are left out."], "structure": {"cell": {"a": 4.58, "b": 4.477, "c": 10.411, "beta": 90.75}, "sites": [["Sr", "2e", 0.2502, 0.25, 0.235], ["Pt", "2e", 0.2582, 0.25, 0.6538], ["Pt", "2e", 0.7971, 0.25, 0.0052], ["In", "2e", 0.7532, 0.25, 0.502], ["Ge", "2e", 0.2857, 0.25, 0.8904]], "relaxed_in": "r²SCAN", "starting_structure": "a calculated one from the Open Quantum Materials Database"}, "values": {"plasma_frequency_eV": 4.45, "rms_fermi_velocity_1e5_m_per_s": 5.83, "resistivity_times_mean_free_path_1e-16_ohm_m2": 15.4, "lowest_plasma_frequency_eV": 3.82, "highest_plasma_frequency_eV": 5.01, "resistivity_times_mean_free_path_along_best_axis_1e-16_ohm_m2": 12.2, "resistivity_times_mean_free_path_along_worst_axis_1e-16_ohm_m2": 21.1}, "ground_state": {"method": "r²SCAN", "program": "dft", "energy_above_hull_meV_per_atom": 0, "magnetic_order": "none"}, "notes_on_the_results": {"notes": ["The plasma frequency is 5.01 eV along b, 4.43 at 13° from a and 3.82 at 13° from the normal to the ab plane, with a root mean square of 4.45. On their own k-mesh, these sums have 0.48 states per eV and atom at the Fermi level.", "The resistivity times λ is 12.2 × 10⁻¹⁶ Ω m² along b, 15.3 at 7° from a and 21.1 at 7° from the normal to the ab plane, with a harmonic mean of 15.4."]}, "run_times": {"this_property": ["r²SCAN single point with band energies, 8 runs (10 atoms, 210 k-points): from 15 s (bands at 105 k-points) to 30 s (bands at 950 k-points) on 16 vCPUs (AMD EPYC), summing to 3.1 min.", "BoltzTraP2, band interpolation and Boltzmann transport, 4 runs (10 atoms, 8 bands): from 5 s (105 irreducible k-points) to 21 s (1,901 irreducible k-points) on 4 vCPUs (Intel Xeon), summing to 40 s.", "Together these used 52 vCPU-minutes."]}}